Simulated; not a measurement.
{"formula": "VGa", "space_group": "P4/mmm", "property": "magnetic ordering temperature, exchange couplings and magnons", "method": {"name": "r²SCAN linear response, with a classical Monte Carlo", "program": "The DFT code and UppASD 6.0.2"}, "notes": ["The spins are turned slightly, with all the electrons free to relax, and the energy is mapped on E = −Σ J e·e over pairs of unit vectors, so a positive J favours parallel spins.", "The Curie–Weiss temperature is much rougher than an ordering temperature, and can have the wrong sign where couplings compete.", "A coupling's neighbours are the number of such pairs that an atom of its first site has, on average.", "The remaining notes are on the crystal's structure and ground state.", "r²SCAN can give a metal moments that are too large, or that the real one lacks, and can choose the wrong order.", "r²SCAN's large moments on V made several metals' volumes over 5% too large in our tests."], "caution": "Some of these results are doubtful; see the notes after them.", "values": {"neel_temperature_K": 1510, "mean_field_temperature_K": 2010, "curie_weiss_temperature_K": -1570, "model_keeps_the_order": true, "magnon_bandwidth_meV": 656, "fastest_magnon_speed_km_per_s": 160, "mean_spins_with_what_they_induce_μB": {"V": 1.82}, "chief_couplings": [{"pair": "V–V", "distance_Å": 2.73, "neighbours": 4, "spins": "opposed", "J_meV": -101.3}, {"pair": "V–V", "distance_Å": 3.86, "neighbours": 4, "spins": "parallel", "J_meV": -14.8}, {"pair": "V–V", "distance_Å": 3.86, "neighbours": 2, "spins": "opposed", "J_meV": 6.1}, {"pair": "V–V", "distance_Å": 4.73, "neighbours": 8, "spins": "parallel", "J_meV": 14.3}, {"pair": "V–V", "distance_Å": 5.46, "neighbours": 8, "spins": "opposed", "J_meV": -11.5}, {"pair": "V–V", "distance_Å": 5.46, "neighbours": 4, "spins": "parallel", "J_meV": 8.6}, {"pair": "V–V", "distance_Å": 6.09, "neighbours": 8, "spins": "opposed", "J_meV": 2.3}, {"pair": "V–V", "distance_Å": 6.68, "neighbours": 8, "spins": "opposed", "J_meV": 3.4}]}, "structure": {"cell": {"a": 2.726, "c": 3.866}, "sites": [["V", "1a", 0, 0, 0], ["Ga", "1d", 0.5, 0.5, 0.5]], "relaxed_in": "r²SCAN", "starting_structure": "a calculated one from the Alexandria database"}, "ground_state": {"method": "r²SCAN", "program": "dft", "energy_above_hull_meV_per_atom": 0, "magnetic_order": "antiferromagnetic"}, "notes_on_the_results": {"notes": ["The state that began with all its spins parallel has lost its moments, and lies 93 meV per spin above this order in r²SCAN, which is far less than parallel spins do in the model. So its spins don't follow the model, and none of these values can be relied on.", "In this calculation it is a metal.", "All of one atom's couplings add up to: V +521 meV. In such a sum each counts as positive where it favours this order. The model fades them out between 12 and 24 Å, and each sum is of the faded ones, though the chief couplings are given whole. In the model, parallel spins lie 463 meV per spin above this order, with the structure held.", "In the model this order is stable against every small turn, so no spiral, canting or other order lies lower.", "The magnons are from linear spin-wave theory without anisotropy. The higher magnons would be broadened by the electrons' spin flips.", "The response is on a k-mesh of 2,025 points, with a smearing of 0.1 eV.", "A metal's distant couplings converge slowly. In our test on 142 metals of up to 16 atoms, by the force theorem, a k-mesh 1.5 times as fine, with the couplings faded out by 36 Å, changed the mean-field temperature by a median 1%. It changed those stiffnesses and magnon speeds that we would give as values by a median 3%, and one in ten by over 14%, and it reversed the order's stability against small turns in 9 of the metals.", "The remaining notes are on the crystal's structure and ground state.", "Learned potentials relaxed some other structures of this formula and put them higher, and DFT didn't calculate them, so one may still be lower."]}, "run_times": {"this_property": ["r²SCAN single point (4 atoms, 245 k-points, spin-polarised, light settings): 5 s on 4 vCPUs (AMD EPYC).", "r²SCAN single point with exchange couplings (4 atoms, 2,025 k-points, spin-polarised): 4.9 min on 4 vCPUs (Intel Xeon).", "UppASD, classical Heisenberg Monte Carlo temperature scan with the model's ground state and spin waves (2 spins and 2,044 couplings per cell, supercells of some thousands of spins): 6.5 min on 4 vCPUs (AMD EPYC).", "Together these used 46 vCPU-minutes."]}}